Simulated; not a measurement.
{"formula": "K2Os3VO12", "space_group": "Cm", "property": "magnetic ground state among collinear orders", "method": {"name": "r²SCAN", "program": "dft", "known_error": "On oxides and halides that come out as metals without a U in our tests, it told rightly whether a magnet has a net moment or is an antiferromagnet in 25 of 44, and gave moments to 32 of 38 that have no magnetic order. Its competing phases and elements may have used any of our builds. Put on one zero, their energies agreed within 0.13 meV per atom in nine of ten, but about one magnetic run in fifty ended in another state."}, "notes": ["The moments are spins alone, and a site's is that within a sphere whose radius is about 0.4 of its atom's shortest bond. That holds only a third to three quarters of a 4d or 5d ion's spin.", "A label such as Os1 counts that element's sites, in the structure's order.", "The values with spin–orbit coupling rest on a further run, with no atom moved and the spins started along c. All the others leave it out.", "Without a U, r²SCAN can turn an insulating oxide or halide with moments into a metal.", "The magnetic orders were compared without spin–orbit coupling, which is strong on Os, and can change which is lowest.", "r²SCAN can give a metal moments that are too large, or that the real one lacks, and can choose the wrong order."], "caution": "Some of these results are doubtful; see the notes after them.", "values": {"magnetic_order": "antiferromagnetic", "kind_of_order_is_decided_in_this_method": true, "net_moment_μB_per_formula_unit": 0.0, "site_moments_μB": {"Os1": [0.86, -0.86], "Os2": [0.61, -0.61], "V": [0.08, -0.08], "O8": [0.07, -0.07], "O1": [0.12, -0.12], "O7": [0.25, -0.25], "O2": [0.14, -0.14], "O3": [0.06, -0.06]}, "with_spin_orbit": {"sizes_of_spin_moments_μB": {"Os": {"from": 0.54, "to": 0.79}, "O": {"from": 0.01, "to": 0.22}}}, "without_it_on_the_same_k_points": {"sizes_of_spin_moments_μB": {"Os": {"from": 0.6, "to": 0.85}, "O": {"from": 0.01, "to": 0.25}}}, "list_of_orders": [{"order": "spins opposed in 1/6 of the Os–V pairs at 3.54 Å, 1/3 of the Os–Os pairs at 3.56 Å, 1/3 at 6.11 Å and 2/3 at 6.17 Å (0.2 μB on V)", "energy_meV_per_magnetic_atom": -5.9}, {"order": "parallel spins (0.9 μB on Os and 0.3 μB on V)", "energy_meV_per_magnetic_atom": 0}, {"order": "spins opposed in 2/3 of the Os–Os pairs at 3.56 Å, 1/3 at 6.11 Å and 2/3 at 6.17 Å", "energy_meV_per_magnetic_atom": 2.2}]}, "structure": {"cell": {"a": 12.318, "b": 7.118, "c": 7.002, "beta": 123.46}, "sites": [["K", "2a", 0, 0, 0], ["K", "2a", 0.2587, 0, 0.7484], ["Os", "2a", 0.5831, 0, 0.2967], ["Os", "4b", 0.3458, 0.2496, 0.3299], ["V", "2a", 0.6158, 0, 0.8409], ["O", "2a", 0.2742, 0, 0.2494], ["O", "2a", 0.5221, 0, 0.9819], ["O", "2a", 0.6362, 0, 0.6123], ["O", "2a", 0.9059, 0, 0.3655], ["O", "4b", 0.211, 0.313, 0.3711], ["O", "4b", 0.2148, 0.3117, 0.993], ["O", "4b", 0.458, 0.1912, 0.6261], ["O", "4b", 0.4604, 0.1963, 0.2324]], "relaxed_in": "r²SCAN", "starting_structure": "a calculated one from the Alexandria database"}, "ground_state": {"method": "r²SCAN", "program": "dft", "energy_above_hull_meV_per_atom": 55}, "notes_on_the_results": {"notes": ["By their coarse meshes of k-points, the list's energies can be several meV off.", "The crystal's relaxation began in space group R-3m with 18 atoms in the primitive cell, and didn't keep that symmetry.", "Spins are parallel out to 3.56 Å, and opposed in all of the Os1–Os2 pairs at 3.59 Å. The pairs that O bridges at over 140° are Os–O–Os at 3.57 Å (141°), all parallel; and Os–O–Os at 3.59 Å (142°), all opposed.", "This is the lowest state found from ten collinear starts. The list's distances and energies, per Os, are from rougher runs with fewer k-points, on the structure relaxed from parallel spins. The order that ends lowest has 1/3 of Os–Os at 3.56 Å, 1/3 at 6.11 Å and 2/3 at 6.17 Å opposed. With the two compared states relaxed and with the full k-points, this state lies 79 meV per Os below parallel spins. The list leaves out further states, from +7.5 up.", "This order ends lower than any in the list, after a relaxation that strains the crystal by up to 3.0% and shifts atoms by up to 0.50 Å.", "A start with parallel spins that is relaxed from this order's structure ends 23 meV per Os above it. So the larger difference holds a change of structure, and isn't only a coupling of the spins.", "Spin–orbit coupling takes the ground state's density of states at the Fermi level from 0.19 to 0.27 per eV per atom."]}}